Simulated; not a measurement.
{"formula": "LaAlO3", "space_group": "R-3c", "property": "a dopant's or impurity's charge states, levels and formation energy", "of": {"defect": "Bi on La's site"}, "series": ["Guests on La's site in LaAlO3 (R-3c)", "Bi on La's site in different crystals"], "results": {"r²SCAN": {"method": {"name": "r²SCAN supercell at one k-point, searched from several starting structures in PBEsol, corrected for its size, and set against HSE06's band edges, with the energies of the states that are stable or nearly so from a larger supercell of 200 atoms", "program": "VASP 6.6.1 for the supercells and the alignment of the band edges, and our DFT code for the host's permittivities, gap in HSE06 and competing phases, with our own scripts for the search, the relaxations and the size correction", "known_error": "As it's run here, against 16 measured levels of s and p elements on a site (12 in Si or Ge), this method was 0.09 eV off on average, or 7% of the gap (34% at worst), where guessing mid-gap is 31% off. That passed our mark. It gave no value for 2 more. The tests of the method as it's run here weren't blind: the calculation, and our rules for which values count, were refined after results on those cases had been seen, though nothing was fitted to them. Formation energies were checked only for 8 interstitial 3d metals in Si, and were 0.43 eV (16%) from measured ones on average, and mostly too low.", "formation_energies": "They are VASP's, all raised by 0.03 eV, which is our DFT code's difference from it on single points at a charge of 0, each with its own elements. That is because VASP's PAW files here are lighter."}, "values": {"host_band_gap_in_HSE06_eV": 5.32, "stable_charges": [0, -1, -2], "further_charges_may_be_stable": true, "transition_levels": [{"charges": "0/-1", "above_valence_band_eV": 5.04, "below_conduction_band_eV": 0.28}, {"charges": "-1/-2", "above_valence_band_eV": 5.16, "below_conduction_band_eV": 0.16}], "formation_energy_with_fermi_level_at_valence_band_top_eV": {"0": 0.48, "-1": 5.53, "-2": 10.68}, "formation_energy_with_fermi_level_in_mid_gap_eV": 0.48, "growth_for_these_energies": {"favours_the_defect": "most", "chemical_potentials_from_elements_at_0_K_eV": {"Bi": -1.56, "La": -8.03}, "in_equilibrium_with": ["solid Bi₂O₃ from the Materials Project", "solid Bi₂Al₄O₉ from the Materials Project"]}, "unpaired_electrons": {"0": 0, "-1": 1, "-2": null}, "capture_of_a_carrier": {"charge_before": -1, "captures": "hole", "zero_phonon_line_eV": 5.04, "relaxation_energy_eV": 1.07, "mean_phonon_energy_meV": 59, "huang_rhys_factor": null, "classical_barrier_to_nonradiative_capture_eV": 3.71, "emission_peak_if_radiative_eV": 3.98, "emission_width_at_300_K_eV": 0.65}}, "bader_charges": {"method": "Bader's partition of r²SCAN's density in our DFT code, on VASP's structures and spins, in units of e. They are usually much smaller than formal charges.", "by_the_cell's_charge": {"0": {"guest": 1.97, "atom_that_it_replaces": 2.15, "nearest_neighbours": [{"element": "O", "count": 12, "mean_charge": -1.57, "in_the_perfect_crystal": -1.58}]}, "−1": {"guest": 1.42, "atom_that_it_replaces": 2.15, "nearest_neighbours": [{"element": "O", "count": 12, "mean_charge": -1.58, "in_the_perfect_crystal": -1.58}]}, "−2": {"guest": 0.94, "atom_that_it_replaces": 2.15, "nearest_neighbours": [{"element": "O", "count": 12, "mean_charge": -1.59, "in_the_perfect_crystal": -1.58}]}}}, "second_code": {"method": "Our DFT code repeated the stable states in r²SCAN as single points on VASP's structures and spins, with its own PAW files and its own energies of the elements. It then searched each for a lower electronic state, with the spin free and the atoms held. The structures, the band edges, any change in a larger supercell and any hydrogen-like estimate are taken from the first calculation, so those aren't checked.", "levels_above_valence_band": {"(0/−1)": {"VASP_eV": 5.04, "dft_eV": 5.02, "difference_as_percent_of_the_gap": -0.4}, "(−1/−2)": {"VASP_eV": 5.16, "dft_eV": 5.13, "difference_as_percent_of_the_gap": -0.5}}, "formation_energy_from_the_elements_in_mid_gap": {"VASP_eV": 6.92, "dft_eV": 6.95, "difference_as_percent": 0.5}, "search_by_charge": {"0": "It found no state more than 0.05 eV lower.", "−1": "It found no state more than 0.05 eV lower.", "−2": "It found no state more than 0.05 eV lower."}}, "g0w0": {"method": "Our DFT code ran G₀W₀ from r²SCAN, without spin–orbit coupling, on the host's own cell, with a k-mesh of 3×3×3, and on the defect's closed shells, with the supercell's 80 sites and one k-point. A closed shell's quasiparticle gives the level with the atoms held, and our own code corrects that for the cell's size, taking its charge as a point. VASP's energy of the relaxation that follows is added where an electron leaves, and subtracted where one arrives. A level that takes several electrons at once is the mean of its steps. These levels weren't converged in the cell's size or checked against measurements, and a d or f level can depend strongly on the functional from which G₀W₀ starts.", "host's_gap_eV": 5.89, "levels": {"(0/−1)": {"r²SCAN's_level_as_percent_of_HSE06's_gap": 95, "no_value_in_G₀W₀": "Some of the charge went to a band."}}}}, "HSE06": {"method": {"name": "HSE06 supercell at one k-point, with the atoms relaxed from where r²SCAN left them after a search in PBEsol, and corrected for its size, with r²SCAN's changes of energy in a larger supercell of 200 atoms", "program": "Our DFT code, after the semilocal runs in VASP 6.6.1, with our own scripts for the search, the relaxations and the size correction", "known_error": "As it's run here, against 18 measured levels of s and p elements on a site (13 in Si or Ge), this method was 0.08 eV off on average, or 9% of the gap (36% at worst), and mostly too high, where guessing mid-gap is 32% off. That passed our mark. The tests of the method as it's run here weren't blind: the calculation, and our rules for which values count, were refined after results on those cases had been seen, though nothing was fitted to them."}, "values": {"host_band_gap_eV": 5.48, "stable_charges": [0, -1, -2], "further_charges_may_be_stable": true, "transition_levels": [{"charges": "0/-1", "above_valence_band_eV": 4.96, "below_conduction_band_eV": 0.52}, {"charges": "-1/-2", "above_valence_band_eV": 5.17, "below_conduction_band_eV": 0.31}], "capture_of_a_carrier": {"charge_before": -1, "captures": "hole", "zero_phonon_line_eV": 4.96, "relaxation_energy_eV": 1.16, "mean_phonon_energy_meV": 60, "huang_rhys_factor": null, "classical_barrier_to_nonradiative_capture_eV": 3.09, "emission_peak_if_radiative_eV": 3.79, "emission_width_at_300_K_eV": 0.69}}}, "DD-RSH-CAM": {"method": {"name": "DD-RSH-CAM supercell at one k-point, with the atoms relaxed from where r²SCAN left them after a search in PBEsol, and corrected for its size, with r²SCAN's changes of energy in a larger supercell of 200 atoms", "program": "Our DFT code, after the semilocal runs in VASP 6.6.1, with our own scripts for the search, the relaxations and the size correction", "known_error": "As it's run here, against 16 measured levels of s and p elements on a site (13 in Si or Ge), this method was 0.10 eV off on average, or 10% of the gap (42% at worst), and mostly too high, where guessing mid-gap is 31% off. That passed our mark. It gave no value for 2 more. The tests of the method as it's run here weren't blind: the calculation, and our rules for which values count, were refined after results on those cases had been seen, though nothing was fitted to them."}, "values": {"host_band_gap_eV": 6.42, "stable_charges": [0, -1, -2], "further_charges_may_be_stable": true, "transition_levels": [{"charges": "0/-1", "above_valence_band_eV": 5.68, "below_conduction_band_eV": 0.73}, {"charges": "-1/-2", "above_valence_band_eV": 5.85, "below_conduction_band_eV": 0.57}], "capture_of_a_carrier": {"charge_before": -1, "captures": "hole", "zero_phonon_line_eV": 5.68, "relaxation_energy_eV": 1.18, "mean_phonon_energy_meV": 61, "huang_rhys_factor": null, "classical_barrier_to_nonradiative_capture_eV": 4.28, "emission_peak_if_radiative_eV": 4.5, "emission_width_at_300_K_eV": 0.69}}}}, "agreement": "The functionals r²SCAN, HSE06 and DD-RSH-CAM agree that this defect can turn negative (an acceptor level), and that it is stable at a charge of 0, −1 and −2. A level counts here however deep it is, and needn't dope the crystal. Further charges may be stable in each. Of the levels that can be compared, (0/−1) differs most: r²SCAN, HSE06 and DD-RSH-CAM put it 95%, 91% and 88% of the way up their gaps, and differ by 7% of the gap. These results aren't independent: the hybrids start from r²SCAN's structures and spins, or from each other's, and try no other charge, and r²SCAN takes HSE06's band edges.", "formation_energy_from_the_elements_in_mid_gap": {"about": "The guest comes from its element at 0 K, and any atom that it replaces returns to its own, so no compound limits their chemical potentials. The Fermi level is in the middle of HSE06's gap, and each method has its own lowest charge there. The elements have r²SCAN's structures and magnetic orders in each method, but for weak moments and moves worth under 0.05 eV, and any change that r²SCAN found in a larger supercell is added in each. Unless it's noted otherwise, the r²SCAN and rev-vdW-DF2 values are VASP's, shifted by our DFT code's difference from it on single points in r²SCAN. The HSE06 value comes from the same code and supercells as its levels, with no dispersion forces. The rev-vdW-DF2 value comes from single points in VASP on r²SCAN's structures and spins, at each charge within 0.5 eV of the lowest in r²SCAN. HSE06's and rev-vdW-DF2's formation energies haven't been checked against measurements. HSE06's value rests on elemental La, and a hybrid is poorly suited to a metal with partly filled d bands.", "r²SCAN": {"program": "VASP, shifted towards our DFT code", "charge": 0, "energy_eV": 6.95}, "HSE06": {"program": "our DFT code", "charge": 0, "energy_eV": 7.03, "by_charge_with_fermi_level_at_valence_band_top_eV": {"0": 7.03, "−1": 11.99, "−2": 17.16}}, "rev-vdW-DF2": {"program": "VASP, shifted towards our DFT code", "charge": 0, "energy_eV": 6.43}, "agreement": {"on_the_sign": "they agree", "spread_eV": 0.6, "spread_as_percent_of_the_mean_size": 9}}, "explaining_quantities": {"about": "These are for the first supercell, and the charges that came out stable, except those whose energy is only an estimate. Each functional relaxes from the last one's structure, and stops once it's predicted to gain under 8 meV more (16 in r²SCAN, after its first step), so distances may be a few hundredths of an Å off its own minimum, or still the last one's. One k-point can split bonds that should be equal, by as much as 6% for a soft centre in a narrow gap, and so a splitting of that size doesn't show a real distortion. A guest's move off its site may be false too. Orbitals are Kohn–Sham ones at the supercell's one k-point, which misses the band edges, and count from that functional's own valence-band top with no correction for the cell's charge, so they aren't transition levels. The nearest atoms needn't all be bonded.", "host_band_edges_on_r²SCAN's_structure_with_the_mean_potentials_aligned": {"r²SCAN": {"valence_band_top_eV": 0.0, "conduction_band_bottom_eV": 4.39}, "HSE06": {"valence_band_top_eV": -0.78, "conduction_band_bottom_eV": 4.54}}, "host_static_permittivity_in_r²SCAN_principal_values": [26.1, 26.1, 29.2], "r²SCAN": {"moments_and_shares": "within VASP's atomic spheres", "nearest_atoms_of_the_replaced_atom_Å": {"O": [2.52, 2.52, 2.52, 2.68, 2.68, 2.68, 2.68, 2.68, 2.68, 2.84, 2.85, 2.85]}, "by_charge": {"0": {"nearest_atoms_Å": {"O": [2.41, 2.49, 2.53, 2.59, 2.6, 2.64, 2.73, 2.74, 2.79, 2.83, 2.86, 2.94]}, "guest_off_its_site_Å": 0.08, "largest_move_of_a_host_atom_Å": 0.06, "the_cell's_moment_μB": 0, "highest_filled_orbital": {"eV": -0.11, "percent_on_the_guest": 0}, "lowest_empty_orbital": {"eV": 4.7, "percent_on_the_guest": 21}}, "-1": {"nearest_atoms_Å": {"O": [2.47, 2.48, 2.48, 2.82, 2.82, 2.82, 2.82, 2.82, 2.83, 2.84, 2.84, 2.85]}, "guest_off_its_site_Å": 0.01, "largest_move_of_a_host_atom_Å": 0.36, "the_cell's_moment_μB": 1, "moment_on_the_guest_μB": 0.57, "highest_filled_orbital": {"eV": 3.73, "percent_on_the_guest": 62}, "lowest_empty_orbital": {"eV": 4.74, "percent_on_the_guest": 37}}, "-2": {"is_settled": false, "nearest_atoms_Å": {"O": [2.52, 2.58, 2.72, 2.74, 2.84, 2.85, 2.86, 2.87, 2.87, 2.91, 2.91, 2.92]}, "guest_off_its_site_Å": 0.07, "largest_move_of_a_host_atom_Å": 0.32, "the_cell's_moment_μB": 2, "moment_on_the_guest_μB": 1.0, "highest_filled_orbital": {"eV": 3.94, "percent_on_the_guest": 54}, "lowest_empty_orbital": {"eV": 4.71, "percent_on_the_guest": 8}}}}, "HSE06": {"moments_and_shares": "Hirshfeld's and Voronoi's, in our DFT code", "nearest_atoms_of_the_replaced_atom_Å": {"O": [2.49, 2.49, 2.5, 2.68, 2.68, 2.69, 2.69, 2.69, 2.69, 2.86, 2.88, 2.88]}, "by_charge": {"0": {"nearest_atoms_Å": {"O": [2.39, 2.47, 2.51, 2.59, 2.59, 2.64, 2.74, 2.75, 2.82, 2.86, 2.89, 2.97]}, "guest_off_its_site_Å": 0.09, "largest_move_of_a_host_atom_Å": 0.06, "the_cell's_moment_μB": 0, "highest_filled_orbital": {"eV": -0.07, "percent_on_the_guest": 7}, "lowest_empty_orbital": {"eV": 5.81, "percent_on_the_guest": 24}}, "-1": {"nearest_atoms_Å": {"O": [2.45, 2.47, 2.5, 2.82, 2.83, 2.83, 2.84, 2.85, 2.85, 2.86, 2.87, 2.88]}, "guest_off_its_site_Å": 0.01, "largest_move_of_a_host_atom_Å": 0.39, "the_cell's_moment_μB": 1, "moment_on_the_guest_μB": 0.55, "highest_filled_orbital": {"eV": 4.05, "percent_on_the_guest": 48}, "lowest_empty_orbital": {"eV": 5.78, "percent_on_the_guest": 38}}, "-2": {"nearest_atoms_Å": {"O": [2.47, 2.56, 2.77, 2.79, 2.83, 2.85, 2.87, 2.89, 2.89, 2.94, 2.95, 2.96]}, "guest_off_its_site_Å": 0.1, "largest_move_of_a_host_atom_Å": 0.34, "the_cell's_moment_μB": 2, "moment_on_the_guest_μB": 1.01, "highest_filled_orbital": {"eV": 4.31, "percent_on_the_guest": 45}, "lowest_empty_orbital": {"eV": 5.77, "percent_on_the_guest": 8}}}}, "DD-RSH-CAM": {"moments_and_shares": "Hirshfeld's and Voronoi's, in our DFT code", "nearest_atoms_of_the_replaced_atom_Å": {"O": [2.5, 2.51, 2.51, 2.68, 2.68, 2.68, 2.69, 2.69, 2.69, 2.86, 2.86, 2.87]}, "by_charge": {"0": {"nearest_atoms_Å": {"O": [2.38, 2.48, 2.53, 2.58, 2.58, 2.64, 2.74, 2.76, 2.82, 2.84, 2.88, 2.97]}, "guest_off_its_site_Å": 0.09, "largest_move_of_a_host_atom_Å": 0.06, "the_cell's_moment_μB": 0, "highest_filled_orbital": {"eV": 0.01, "percent_on_the_guest": 10}, "lowest_empty_orbital": {"eV": 6.88, "percent_on_the_guest": 20}}, "-1": {"nearest_atoms_Å": {"O": [2.47, 2.47, 2.49, 2.82, 2.83, 2.83, 2.83, 2.84, 2.84, 2.85, 2.86, 2.87]}, "guest_off_its_site_Å": 0.01, "largest_move_of_a_host_atom_Å": 0.38, "the_cell's_moment_μB": 1, "moment_on_the_guest_μB": 0.56, "highest_filled_orbital": {"eV": 4.43, "percent_on_the_guest": 49}, "lowest_empty_orbital": {"eV": 6.91, "percent_on_the_guest": 33}}, "-2": {"nearest_atoms_Å": {"O": [2.46, 2.58, 2.8, 2.81, 2.82, 2.85, 2.87, 2.89, 2.89, 2.94, 2.96, 2.96]}, "guest_off_its_site_Å": 0.12, "largest_move_of_a_host_atom_Å": 0.34, "the_cell's_moment_μB": 2, "moment_on_the_guest_μB": 1.03, "highest_filled_orbital": {"eV": 4.59, "percent_on_the_guest": 47}, "lowest_empty_orbital": {"eV": 6.8, "percent_on_the_guest": 7}}}}}, "structure": {"host": {"relaxed_in": "r²SCAN", "relaxed_by": "our DFT code", "cell": {"a": 5.369, "c": 13.111}, "sites": [["La", "6a", 0, 0, 0.25], ["Al", "6b", 0, 0, 0], ["O", "18e", 0.47, 0, 0.25]], "starting_structure": "a measured one from the Crystallography Open Database"}, "defect_in_r²SCAN": {"supercell_vectors_Å": [[-5.369, 3.1, 8.74], [-5.369, -3.1, -8.74], [0.0, -6.199, 8.74]], "the_16_nearest_atoms_from_the_guest_by_charge_Å": {"0": [["O", -1.21, -2.08, 0.03], ["O", 2.48, 0.05, 0.07], ["O", -1.24, 2.21, 0.02], ["O", 1.25, -0.83, -2.11], ["O", -1.41, -0.53, -2.12], ["O", 0.19, -1.46, 2.19], ["O", 0.19, 1.64, -2.17], ["O", -1.41, 0.72, 2.24], ["O", 1.29, 1.01, 2.26], ["O", 1.44, -2.43, 0.03], ["O", -2.86, 0.05, 0.06], ["O", 1.45, 2.55, 0.04], ["Al", -2.68, -1.48, -1.05], ["Al", 0.02, -3.03, 1.13], ["Al", 0.01, 0.07, -3.24], ["Al", 2.69, -1.48, -1.05]], "-1": [["O", -0.01, -1.43, 2.01], ["O", -1.24, 2.15, 0.0], ["O", 1.25, -0.71, -2.03], ["O", -1.5, -0.67, -2.29], ["O", -1.41, 0.83, 2.3], ["O", 1.34, 0.96, 2.29], ["O", 2.82, -0.08, 0.14], ["O", -2.82, -0.1, 0.13], ["O", 1.42, -2.45, 0.0], ["O", 0.0, 1.64, -2.31], ["O", -1.35, -2.5, -0.14], ["O", 1.52, 2.41, -0.13], ["Al", 0.01, 0.01, 3.27], ["Al", -0.01, 0.0, -3.27], ["Al", -0.01, -3.09, 1.09], ["Al", 2.68, -1.53, -1.09]], "-2, not settled": [["O", 2.51, -0.14, 0.12], ["O", -1.42, 2.15, -0.12], ["O", -1.47, -0.69, -2.18], ["O", 0.12, -1.62, 2.21], ["O", 1.4, 2.47, 0.01], ["O", 1.37, -0.91, -2.33], ["O", -1.49, 0.74, 2.33], ["O", 0.08, 1.63, -2.37], ["O", 1.34, 0.89, 2.38], ["O", 1.32, -2.59, -0.09], ["O", -1.47, -2.51, 0.02], ["O", -2.91, -0.13, 0.1], ["Al", 2.64, 1.5, 1.11], ["Al", -0.05, 3.05, -1.1], ["Al", 2.63, -1.61, -1.08], ["Al", -0.05, -0.05, -3.28]]}}}, "notes": {"on all the methods": ["Charges from +2 to −2 were calculated, in a supercell of 80 atoms whose images lie 10.7 Å apart. There, at one mean-value k-point, away from Γ, VASP relaxed 52 defect structures with PBEsol, and then, with r²SCAN, the best at each charge that the defect held. A relaxation stops, often at its first step in the second functional, once it is predicted to gain under 4 meV more in the first or 8 meV in the second (16 after its first step), and that gain is counted. One that runs out of steps may have up to 50 meV left. The size correction (after Kumagai and Oba) uses a static permittivity of 26 to 29 by axis. Of the structures in PBEsol, 28 began from random distortions, at charges of 0, −1 and −2. Where PBEsol left other forms near the best there, the lowest few were relaxed in r²SCAN too. That stage found no clearly lower state that is counted. Since the first supercell's size can decide between close structures, five more of them, at charges of −1 and −2, were relaxed in r²SCAN in a larger one too. No clearly lower state came of that.", "Only the nearest neighbours are listed, so longer bonds may be left out.", "Every value leaves out spin–orbit coupling, which in r²SCAN hardly changes the host's gap.", "The host was relaxed with its symmetry kept. On a coarser k-mesh that both codes took, VASP's gap with the supercell's PAW files differs from our DFT code's in HSE06 by +0.005 eV (+0.1%), and in DD-RSH-CAM by +0.012 eV (+0.2%).", "DD-RSH-CAM's share of exact exchange comes from the electronic permittivity in r²SCAN, and wasn't made self-consistent. Fitted to the screening in the random-phase approximation on r²SCAN's bands, its inverse range is 1.53 Å⁻¹.", "The search can still miss a lower structure. In 91 settled defects of a random sample, twelve further random starting structures at each charge that they held lowered the least energy at some Fermi level by over 0.1 eV in 11, in r²SCAN's first supercell. The median of those falls was 0.4 eV (17% of the gap), and the largest 1.9 eV. Counting unstable charges too, 27 of 424 states fell by over 0.1 eV. This record's values include no such further random structures.", "To scale any error here, 0.1 eV is 1.9% of this crystal's gap in HSE06. The tests and other runs of ours that the methods' notes cite mostly used earlier builds of the programs."], "on r²SCAN": ["Aligned by the mean electrostatic potential, HSE06's valence-band top lies 0.78 eV below r²SCAN's, and its conduction-band bottom 0.14 eV above r²SCAN's, whose gap is 4.39 eV with the supercell's settings. Unless it is said below, a deep level stays put while those edges move, so its depth changes by that edge's shift.", "With r²SCAN, VASP also relaxed the states that are stable or nearly so in a larger supercell, of 200 atoms whose images lie 14.2 Å apart, and corrected them likewise. That changed their energies by +0.04 eV at 0, +0.09 eV at −1 and −0.10 eV at −2. The results include those changes, while the structures and the relaxation that follows a capture are the first cell's. Any other charge takes the change of the nearest one that was repeated. Counting from the valence-band top, the first cell alone gave (0/−1) at 4.99 eV. A still larger cell might move (−1/−2) by up to as much again, either way.", "At a charge of 0, it has 12 O at 2.41 to 2.94 Å, where La had 12 O at 2.52 to 2.85 Å. At a charge of −1, with one unpaired electron and 67% of the atoms' spin on one Bi, it has 12 O at 2.47 to 2.85 Å, where La had 12 O at 2.52 to 2.85 Å. At a charge of −2, with two unpaired electrons and 60% of the atoms' spin on one Bi, it has 12 O at 2.52 to 2.92 Å, where La had 12 O at 2.52 to 2.85 Å.", "At a charge of −1 the defect can capture a hole from the valence-band top, which frees 5.04 eV. The atoms then move, by 5.9 amu^½ Å in mass-weighted distance, and give 1.07 eV to phonons, so the emission peaks at 3.98 eV. Of that relaxation, 0.40 eV is the correction for the cell's size, mostly for the ions' polarisation beyond it. The motion and its forces are only those within the cell. By the forces that set off that motion, the phonons' mean energy is 59 meV. That makes the band 0.59 eV wide at half its height in the cold, and 0.65 eV at 300 K. The two states' parabolas cross 3.7 eV up, which is the classical barrier to capture without light. Any error in HSE06's gap passes into these energies. Stiff modes rule the phonons' mean energy, and far softer ones the atoms' motion, so that Huang–Rhys factor can't be trusted. The hole is taken from its band's edge, though by this method it first traps itself in this crystal, by 0.36 eV, which would lower the zero-phonon line by as much. In our tests of an earlier version of this method in GaN, emission peaks were 0.15 to 0.9 eV too low, or 4 to 26% of its gap.", "The spin isn't settled, since in the first supercell, with no unpaired electrons the charge of −2 lies only about 0.02 eV higher than with two. Spin–orbit coupling is left out, and could move a level in the 6p shell of Bi by half an eV or more, though hardly one in its 6s shell. Much of the conduction-band bottom lies on La, whose 4f levels r²SCAN misplaces, so the defect's levels are less sure than usual. That near the conduction-band bottom, and at so high a charge, (−1/−2) may not lie in the gap at all, given the error of the correction for the cell's size.", "By a count of its electrons it could be a donor, but no run at a positive charge gave a state that is counted. r²SCAN's valence band lies above HSE06's, and may cover a donor level. So any level near that band may be wrong, and a positive charge may be stable.", "O₂ is taken as no richer than at 1000 K and 1 bar, and all else is at 0 K.", "The charge −1 is stable by only 0.06 eV, which is within this method's error, so it may not be stable at all. HSE06 often makes so wide a gap too narrow, by a few tenths of an eV or, in the widest, by over 2 eV, so levels may lie further from one edge or both than is given, and one just inside the true gap may be missed. The edges' error also passes into the formation energies of charged states, and of those with a shallow or localised carrier.", "The chemical potentials rest on energies at 0 K in r²SCAN, by our DFT code, of the elements, the host and any competing phases, each relaxed within its symmetry and searched for lower magnetic states in small cells. Those phases were picked from lists of known and predicted crystals by earlier calculations and learned potentials' estimates, so one may have been missed. Unmeasured cells that seem to be only the host with a little of the guest weren't counted.", "The formation energy depends only on the difference between the two chemical potentials, and other pairs may give the same."], "on HSE06": ["Our DFT code then relaxed the perfect cell and four of the defect's structures in HSE06, on the same lattice. The perfect cell's atoms moved by up to 0.03 Å, which gained 0.03 eV, and the defect's structures were given the same moves beforehand. The valence-band top and the gap of 5.48 eV are HSE06's by our DFT code for the crystal's own cell, whose atoms were relaxed likewise, but on a k-mesh and with its symmetry kept. That widened the gap by 0.16 eV.", "At each structure's end our DFT code searched for a lower electronic state, with the net spin free. The atoms were held in that search, so it can miss a state that is lower only once they have moved. For the states that count it found none more than 0.03 eV lower.", "With r²SCAN, VASP also relaxed the states that are stable or nearly so in a larger supercell, of 200 atoms whose images lie 14.2 Å apart, and corrected them likewise. That changed their energies by +0.04 eV at 0, +0.09 eV at −1 and −0.10 eV at −2. HSE06 wasn't run in that cell, and its energies at those charges are given the same changes. A still larger cell might move a level by up to as much again, either way. Any other charge takes the change of the nearest one that was repeated.", "As the Fermi level rises through the gap, the defect's charge goes from 0 to −1, then −2. (0/−1) lies 4.96 eV above the valence-band top and 0.52 eV below the conduction-band bottom. (−1/−2) lies 5.17 eV above the valence-band top and 0.31 eV below the conduction-band bottom. No positive state was found to be stable in the gap.", "Counting from the valence-band top, the study from r²SCAN's energies, in HSE06's gap of 5.32 eV on r²SCAN's structure, has (0/−1) at 5.04 eV; (−1/−2) at 5.16 eV.", "At a charge of 0, it has 12 O at 2.39 to 2.97 Å, where La had 12 O at 2.49 to 2.87 Å. At a charge of −1, with one unpaired electron and 55% of the atoms' spin on one Bi, it has 12 O at 2.45 to 2.88 Å, where La had 12 O at 2.49 to 2.87 Å. At a charge of −2, with two unpaired electrons and 51% of the atoms' spin on one Bi, it has 12 O at 2.47 to 2.96 Å, where La had 12 O at 2.49 to 2.87 Å.", "The defect's own relaxation in HSE06 gained 0.02 eV at 0, 0.02 eV at −1 and 0.03 eV at −2.", "At a charge of −1 the defect can capture a hole from the valence-band top, which frees 4.96 eV. The atoms then move, by 6.1 amu^½ Å in mass-weighted distance, and give 1.16 eV to phonons, so the emission peaks at 3.79 eV. Of that relaxation, 0.40 eV is the correction for the cell's size, mostly for the ions' polarisation beyond it. The motion and its forces are only those within the cell. By the forces that set off that motion, the phonons' mean energy is 60 meV. That makes the band 0.62 eV wide at half its height in the cold, and 0.69 eV at 300 K. The two states' parabolas cross 3.1 eV up, which is the classical barrier to capture without light. Any error in HSE06's gap passes into these energies. Stiff modes rule the phonons' mean energy, and far softer ones the atoms' motion, so that Huang–Rhys factor can't be trusted. This hybrid's light, as it's calculated here, wasn't checked against measurement.", "Spin–orbit coupling is left out, and could move a level in the 6p shell of Bi by half an eV or more, though hardly one in its 6s shell. Much of the conduction-band bottom lies on La, whose 4f levels r²SCAN misplaces, so the defect's levels are less sure than usual.", "The study in r²SCAN has this doubt. By a count of its electrons it could be a donor, but no run at a positive charge gave a state that is counted. r²SCAN's valence band lies above HSE06's, and may cover a donor level. So any level near that band may be wrong, and a positive charge may be stable.", "The charge −1 is stable by only 0.10 eV, which is within this method's error, so it may not be stable at all. HSE06 often makes so wide a gap too narrow, by a few tenths of an eV or, in the widest, by over 2 eV, so levels may lie further from one edge or both than is given, and one just inside the true gap may be missed."], "on DD-RSH-CAM": ["Our DFT code then relaxed the perfect cell and four of the defect's structures in DD-RSH-CAM, on the same lattice. The perfect cell's atoms moved by up to 0.02 Å, which gained 0.02 eV, and the defect's structures were given the same moves beforehand. The valence-band top and the gap of 6.42 eV are DD-RSH-CAM's by our DFT code for the crystal's own cell, whose atoms were relaxed likewise, but on a k-mesh and with its symmetry kept. That widened the gap by 0.10 eV. DD-RSH-CAM's share of exact exchange falls from 100% at short range to 23% at long range, which is the inverse of the crystal's electronic permittivity, and is half way between at 0.3 Å.", "At each structure's end our DFT code searched for a lower electronic state, with the net spin free. The atoms were held in that search, so it can miss a state that is lower only once they have moved. For the states that count it found none more than 0.03 eV lower.", "With r²SCAN, VASP also relaxed the states that are stable or nearly so in a larger supercell, of 200 atoms whose images lie 14.2 Å apart, and corrected them likewise. That changed their energies by +0.04 eV at 0, +0.09 eV at −1 and −0.10 eV at −2. DD-RSH-CAM wasn't run in that cell, and its energies at those charges are given the same changes. A still larger cell might move a level by up to as much again, either way. Any other charge takes the change of the nearest one that was repeated.", "As the Fermi level rises through the gap, the defect's charge goes from 0 to −1, then −2. (0/−1) lies 5.68 eV above the valence-band top and 0.73 eV below the conduction-band bottom. (−1/−2) lies 5.85 eV above the valence-band top and 0.57 eV below the conduction-band bottom. No positive state was found to be stable in the gap.", "Counting from the valence-band top, the study from r²SCAN's energies, in HSE06's gap of 5.3 eV, has (0/−1) at 5.04 eV; (−1/−2) at 5.16 eV. That puts (0/−1) 0.28 eV and (−1/−2) 0.16 eV below HSE06's conduction-band bottom.", "At a charge of 0, it has 12 O at 2.38 to 2.97 Å, where La had 12 O at 2.51 to 2.86 Å. At a charge of −1, with one unpaired electron and 56% of the atoms' spin on one Bi, it has 12 O at 2.47 to 2.87 Å, where La had 12 O at 2.51 to 2.86 Å. At a charge of −2, with two unpaired electrons and 52% of the atoms' spin on one Bi, it has 12 O at 2.46 to 2.96 Å, where La had 12 O at 2.51 to 2.86 Å.", "The defect's own relaxation in DD-RSH-CAM gained 0.02 eV at 0, 0.02 eV at −1 and 0.04 eV at −2.", "At a charge of −1 the defect can capture a hole from the valence-band top, which frees 5.68 eV. The atoms then move, by 6.0 amu^½ Å in mass-weighted distance, and give 1.18 eV to phonons, so the emission peaks at 4.50 eV. Of that relaxation, 0.42 eV is the correction for the cell's size, mostly for the ions' polarisation beyond it. The motion and its forces are only those within the cell. By the forces that set off that motion, the phonons' mean energy is 61 meV. That makes the band 0.63 eV wide at half its height in the cold, and 0.69 eV at 300 K. The two states' parabolas cross 4.3 eV up, which is the classical barrier to capture without light. Any error in DD-RSH-CAM's gap passes into these energies. Stiff modes rule the phonons' mean energy, and far softer ones the atoms' motion, so that Huang–Rhys factor can't be trusted. This hybrid's light, as it's calculated here, wasn't checked against measurement.", "Spin–orbit coupling is left out, and could move a level in the 6p shell of Bi by half an eV or more, though hardly one in its 6s shell. Much of the conduction-band bottom lies on La, whose 4f levels r²SCAN misplaces, so the defect's levels are less sure than usual.", "The study in r²SCAN has this doubt. By a count of its electrons it could be a donor, but no run at a positive charge gave a state that is counted. r²SCAN's valence band lies above HSE06's, and may cover a donor level. So any level near that band may be wrong, and a positive charge may be stable.", "The charge −1 is stable by only 0.08 eV, which is within this method's error, so it may not be stable at all. In our tests on oxides of Zn, Cd or main-group metals, DD-RSH-CAM's gap was usually wider than the measured one, in nine of them by 0.7 eV on average. So this gap may be too wide, and levels may lie nearer one edge or both than is given."]}, "run_times": ["HSE06 single point, with a search for lower states, in our DFT code, 2 runs (80 atoms): 112 to 240 s each on 8 vCPUs (AMD EPYC).", "HSE06 relaxation, with a search for lower states, in our DFT code, 5 runs (80 atoms): 300 to 1,401 s each on 8 vCPUs (AMD EPYC, Intel Xeon).", "HSE06 band edges of the host in our DFT code (10 atoms): 9 s on 16 vCPUs (AMD EPYC).", "HSE06 relaxation of the host's own cell in our DFT code (10 atoms): 35 s on 8 vCPUs (Intel Xeon).", "HSE06 band edges of the host in our DFT code (10 atoms): 36 s on 8 vCPUs (Intel Xeon).", "DD-RSH-CAM single point, with a search for lower states, in our DFT code, 2 runs (80 atoms): 152 to 349 s each on 8 vCPUs (AMD EPYC).", "DD-RSH-CAM relaxation, with a search for lower states, in our DFT code, 6 runs (80 atoms): 354 to 4,201 s each on 8 vCPUs (AMD EPYC, Intel Xeon).", "DD-RSH-CAM band edges of the host in our DFT code (10 atoms): 19 s on 16 vCPUs (AMD EPYC).", "DD-RSH-CAM relaxation of the host's own cell in our DFT code (10 atoms): 54 s on 8 vCPUs (Intel Xeon).", "DD-RSH-CAM band edges of the host in our DFT code (10 atoms): 38 s on 8 vCPUs (AMD EPYC).", "HSE06 single point of a reference in our DFT code, 2 runs (2 to 4 atoms): 30 to 67 s each on 8 vCPUs (AMD EPYC).", "r²SCAN single point, with a search for lower states, in our DFT code, 4 runs (80 atoms): 42 to 125 s each on 8 vCPUs (AMD EPYC, Intel Xeon).", "r²SCAN single point of a reference in our DFT code, 2 runs (2 to 4 atoms): 5 s each on 8 vCPUs (AMD EPYC).", "G₀W₀ of the host in our DFT code (10 atoms): 23 s on 16 vCPUs (Intel Xeon).", "G₀W₀ of a doped supercell in our DFT code (80 atoms): 93 s on 16 vCPUs (Intel Xeon)."]}